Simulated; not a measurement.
{"formula": "BaZnF4", "space_group": "Cmc2_1", "property": "band gap under pressure", "method": {"name": "r²SCAN, from cells of slightly less and more volume with the shape and atoms relaxed, at 0 K", "program": "dft", "known_error": "In our tests of r²SCAN on nine mostly stiff crystals without moments, the gap's dE/d ln V was on average 1.0 eV from the measured one and its dE/dP 7 meV per GPa, though a soft crystal's error per GPa can be many times that."}, "notes": ["The remaining notes are on the crystal's structure and ground state.", "The gap of a halide in r²SCAN is typically 25 to 35% too narrow, by our tests."], "caution": "Some of these results are doubtful; see the notes after them.", "values": {"gap_slope_with_pressure_meV_per_GPa": null, "gap_slope_with_log_volume_eV": null, "least_direct_gap_slope_with_log_volume_eV": -1.13, "hydrostatic_bulk_modulus_GPa": 57.6}, "structure": {"cell": {"a": 4.212, "b": 14.497, "c": 5.823}, "sites": [["Ba", "4a", 0, 0.1463, 0], ["Zn", "4a", 0, 0.4122, 0.0375], ["F", "4a", 0, 0.0777, 0.5483], ["F", "4a", 0, 0.3012, 0.2394], ["F", "4a", 0, 0.3312, 0.767], ["F", "4a", 0, 0.4718, 0.3615]], "relaxed_in": "r²SCAN", "starting_structure": "a measured one from the Crystallography Open Database"}, "ground_state": {"method": "r²SCAN", "program": "dft", "energy_above_hull_meV_per_atom": 2, "band_gap_eV": 5.44, "magnetic_order": "none"}, "notes_on_the_results": {"notes": ["With 2% less and more volume (steps of 0.02 in ln V), and the shape and atoms relaxed, the pressure changes by +1.18 and −1.13 GPa, which is a bulk modulus of 57.6 GPa. Each 1% of volume changes a by 0.04%, b by 0.53% and c by 0.42%.", "The r²SCAN gap changes by +21 meV when squeezed and by −39 meV when stretched. Those make no single slope, as the top of the valence bands moves to another k-point when stretched. The squeezed side alone gives a dE/d ln V of −1.06 eV and the stretched side −1.97, and neither counts as a result.", "The least direct gap changes by +22 meV when squeezed and by −24 meV when stretched, so its dE/d ln V is −1.13 eV and its dE/dP is 19.7 meV per GPa."]}, "run_times": {"this_property": ["r²SCAN relaxation in a fixed cell, 6 runs (12 atoms, 216 k-points): from 12 s (4 steps) to 16 s (5 steps) on 16 vCPUs (AMD EPYC), summing to 83 s.", "r²SCAN single point with band energies, 3 runs (12 atoms, 48 k-points): from 13 s (bands at 65 k-points) to 22 s (bands at 64 k-points) on 4 vCPUs (AMD EPYC), summing to 57 s.", "Together these used 26 vCPU-minutes."]}}